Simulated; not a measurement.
{"formula": "Pb2CeCrO6", "space_group": "P2_1/c", "property": "orbital make-up of the electronic states", "method": {"name": "r²SCAN+U (U = 1 eV on Ce and 1 eV on Cr), with Löwdin's projections of the states", "program": "dft", "known_error": "We haven't tested it with a U on an f shell, and without a U another choice of orbitals often changes a share by 10 to 60% of itself, and typically moves a centre by 0.1 eV, or by 0.3 for an early metal's d and 0.7 for a metal's p."}, "notes": ["The DFT code projects the states on free atoms' orbitals, made orthogonal by Löwdin's method, and our own script averages over energy, so counts and shares are approximate.", "A shell's centre is the mean energy of the middle 80% of its filled states, over all its element's atoms, and its marks are the means around their 10% and 90% points. Its count includes its share of the bonds, so a formally empty shell has one too.", "What a shell has below the lowest energy that is counted, as in the 2s bands of N, O and F, is left out, so its count can be short.", "Energies are from the valence-band top, and states are counted down to −12 eV, or −17 for Pb 6s. A shell may have gaps between its marks, so its centre is a mean and needn't be a level. Weight in a distant band can pull a mark far out, and the centre too.", "The U lowers the filled states of the shell that it acts on and raises the empty ones, so these figures depend on its size.", "The shares of the highest filled and the lowest empty state are means over any states that are degenerate with them. Those within 0.3 eV can differ, since a flatter band nearby can outweigh that state.", "The rest of the states lies in shells that aren't named, such as most elements' outer s, or in no orbital, as between the atoms. Most metals' empty p shells aren't projected on, so their neighbours' counts and shares take in part of that weight.", "The d shell of Ce is wide enough to take in part of the neighbours' states, so its weight in the filled states can be too high.", "These states are calculated without spin–orbit coupling, which would split Ce 4f and Pb 6p.", "The remaining notes are on the crystal's structure and ground state.", "r²SCAN+U can choose the wrong magnetic order, or give one to a crystal that really has none."], "caution": "The crystal's structure or ground state is in some doubt; see the notes after the results.", "values": {"filled_shells": {"Pb 6s": {"electrons_per_atom": 1.8, "centre_eV": -6.21, "lower_mark_eV": -7.9, "upper_mark_eV": -1.2}, "Pb 6p": {"electrons_per_atom": 0.9, "centre_eV": -3.35, "lower_mark_eV": -4.9, "upper_mark_eV": -1.3}, "Ce 5d": {"electrons_per_atom": 1.5, "centre_eV": -4.04, "lower_mark_eV": -7.1, "upper_mark_eV": -1.9}, "Ce 4f": {"electrons_per_atom": 0.9, "centre_eV": -2.22, "lower_mark_eV": -3.9, "upper_mark_eV": -1.0}, "Cr 3d": {"electrons_per_atom": 3.9, "centre_eV": -3.24, "lower_mark_eV": -5.1, "upper_mark_eV": -0.6}, "O 2p": {"electrons_per_atom": 4.8, "centre_eV": -2.82, "lower_mark_eV": -5.0, "upper_mark_eV": -1.1}}, "shares_within_0.3_eV_of_the_valence_band_top_percent": {"O 2p": 53, "Cr 3d": 28, "Pb 6s": 9, "Pb 6p": 3, "Ce 4f": 2, "Ce 5d": 2, "the rest": 2}, "shares_within_0.3_eV_of_the_conduction_band_bottom_percent": {"Cr 3d": 64, "O 2p": 19, "Ce 4f": 5, "Pb 6p": 5, "Ce 5d": 5, "Pb 6s": 1, "the rest": 2}, "shares_of_the_highest_filled_state_percent": {"O 2p": 54, "Cr 3d": 29, "Pb 6s": 9, "Ce 4f": 2, "Ce 5d": 1, "Pb 6p": 1, "the rest": 3}, "shares_of_the_lowest_empty_state_percent": {"Cr 3d": 69, "O 2p": 19, "Ce 5d": 7, "Pb 6p": 4, "the rest": 1}, "other_spins_edge_below_the_valence_band_top_eV": 0.29, "other_spins_edge_above_the_conduction_band_bottom_eV": 1.32, "top_and_bottom_have_opposite_spins": false}, "structure": {"cell": {"a": 5.828, "b": 5.695, "c": 9.984, "beta": 122.52}, "sites": [["Pb", "4e", 0.2951, 0.039, 0.7615], ["Ce", "2a", 0, 0, 0], ["Cr", "2d", 0.5, 0, 0.5], ["O", "4e", 0.2264, 0.1915, 0.4901], ["O", "4e", 0.3088, 0.7224, 0.4924], ["O", "4e", 0.3168, 0.0173, 0.2644]], "relaxed_in": "r²SCAN+U (U = 1 eV on Ce and 1 eV on Cr)", "starting_structure": "a calculated one from the Alexandria database"}, "ground_state": {"method": "r²SCAN+U", "program": "dft", "energy_above_hull_meV_per_atom": 163, "magnetic_order": "ferromagnetic", "kind_of_order_is_decided_in_this_method": false}, "notes_on_the_results": {"notes": ["The remaining notes are on the crystal's structure and ground state.", "The magnetic order is undecided, since the lowest states are too close to rank with confidence.", "The gap depends on the order: in r²SCAN+U and on the same k-points, another state, with opposed spins and no net moment, has a gap of 0.41 eV.", "The electrons with a U may settle in several states, and this is the lowest that a search found in this cell.", "In our tests on oxides of tetravalent or pentavalent Cr, so narrow a gap in r²SCAN with a U was typically a quarter of HSE06's. So it may be several times too narrow, though the only one that we could set against measurement was too wide."]}, "run_times": {"this_property": ["r²SCAN+U single point with density of states (20 atoms, 180 k-points, 700-point k-mesh for the density of states, spin-polarised): 4.5 min on 16 vCPUs (Intel Xeon)."]}}